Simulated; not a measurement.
{"property": "adsorption energy", "adsorbate": "PH3", "adsorbate_name": "phosphine", "adsorbate_formula": "H3P", "surface": "Ru(0001), with a quarter layer of O in hcp hollows (2×2)", "series": ["Adsorption of the hydrides of Si, P, S and Cl on Ru(0001), with a quarter layer of O in hcp hollows (2×2), changing the element", "Adsorption of the hydrides of group 15 on Ru(0001), with a quarter layer of O in hcp hollows (2×2), changing the element", "Adsorption of the compounds MH3 on Ru(0001), with a quarter layer of O in hcp hollows (2×2), changing the central atom M", "Adsorption of PH3 on metals with adsorbed O, changing the metal, with its usual cover of O", "Adsorption of PH3 on the metals, nitrides and oxides that meet in selective deposition, changing the surface", "Adsorption of PH3 on Ru(0001), changing how the surface is ended"], "definition": "The energy of the slab with one adsorbate, less those of the relaxed clean slab and the free adsorbate, so that a negative one means binding. It has no zero-point, thermal or spin–orbit term.", "method": "Plane-wave PAW DFT, with a dipole correction and Gaussian smearing of 0.2 eV, extrapolated to none. r²SCAN+rVV10 relaxed the slabs at a cutoff of 570 eV with a shifted 2×2 mesh, and their energies are single points with a shifted 3×3 mesh. rev-vdW-DF2, vdW-DF2 and RPBE each relaxed the lowest structure and its references again, with no search of its own (so a looser form may be lower in it) and with the slab scaled to its own lattice, at 510 eV (570 for vdW-DF2). The free adsorbate is in a box, at Γ with 0.01 eV of smearing. The DFT code's cutoffs are the middle of a smooth edge, and its single points have its search for lower electronic states. The slab's runs have no spin.", "slab": "The slab was cut from the bulk crystal, with 4 atomic layers. The lowest 2 are held at the bulk's places. Its cell has 64 Ru and 4 O, and one adsorbate on one side, which is 0.99 per nm².", "search": "The learned potential PET-MAD with D3 and another learned potential proposed poses from 208 starts and 48 further moves. DFT took a few steps in 12 trials, and went on to relax 3. The search was for the whole molecule, and didn't look for its reactions, whose products may lie much lower. Starts were put in contact, so a barrier may lie between the gas and a structure here.", "known_errors": "This sort of face wasn't checked against measurements. On others r²SCAN+rVV10 mostly bound small adsorbates too strongly, with mean errors of 23% for atoms, radicals and CO on bare metals, 31% for other molecules there and 41% on bare conducting compounds. Against the RPA on its own structures, on Cu, Ru, Mo and TiN, r²SCAN+rVV10 bound molecules more strongly by 0.42 eV on average (44%, in 38 cases), and atoms and radicals by 0.45 eV (12%, in 17). rev-vdW-DF2 did so by 21% and 13%. In 70 random cases, two searches that were at least as thorough as this one differed by over 0.05 eV in five (by up to 1.2 eV, or about 50%), and in a sixth only one of them found a minimum with the molecule whole. So a lower structure is missed in a few per cent or more. In 25 cases, 1.3 to 2 times the area moved the energy by 0.02 eV on average (1%), and 0.19 at most. On ten metallic faces two more held layers moved CO's and O's energies by 0.06 eV on average (2%), and by 0.13 at most.", "adsorption_energy_eV": {"r²SCAN+rVV10": -2.02, "rev-vdW-DF2": -1.82, "vdW-DF2": -1.29, "RPBE": -1.15}, "agreement": "The 4 functionals agree on the sign. They span 0.87 eV, or 43% of r²SCAN+rVV10's value.", "lower_product_from_another_start": {"about": "So in r²SCAN+rVV10 the whole adsorbate is at best metastable. The barrier to this wasn't calculated and may be high, and other products may lie lower.", "binding": "It is split into PH2 (bonded to the surface's Ru) and H (bonded to the surface's Ru). Within the adsorbate 1 P–H bond opened.", "energy_from_the_same_zero_eV": {"r²SCAN+rVV10": -2.1, "rev-vdW-DF2": -1.87, "vdW-DF2": -0.89, "RPBE": -1.12}}, "log10_of_the_desorption_rate_per_s": {"about": "Only an estimate, which takes the binding energy for the barrier. Its prefactor of 1e15 per second is assumed, and could be off by two or three powers of ten. Each 0.1 eV of error in the energy is about another, and r²SCAN+rVV10 mostly binds too strongly, so the true rate is probably higher, and may lie outside the range. A reaction may come first.", "150 °C": {"r²SCAN+rVV10": -9, "range_over_the_functionals": [-9, 1]}, "300 °C": {"r²SCAN+rVV10": -3, "range_over_the_functionals": [-3, 5]}}, "in_r²SCAN+rVV10": {"geometry": {"about": "A bond here is a distance within 0.4 Å of the sum of two covalent radii, or 0.3 Å with H.", "binding": "Its P is bonded to 1 Ru of the surface.", "bonds_to_the_surface": {"adsorbate P (which had bonds to 3 H) to surface Ru": {"ang": [2.31], "bond_index_ICOBI": [0.59]}}, "height_of_its_lowest_P_over_the_outermost_O_ang": 1.13, "its_most_changed_bonds_free_and_adsorbed_ang": {"P–H": [[1.419, 1.412], [1.419, 1.413], [1.419, 1.413]]}, "angles_free_and_adsorbed_deg": {"at its bonded P": [[92.8, 92.8, 92.8], [99.3, 99.3, 99.4]]}, "largest_move_in_the_slab_but_for_H_ang": {"Ru": 0.05}, "shortest_distance_to_its_periodic_images_ang": 8.63}, "parts_of_the_energy_eV": {"straining_the_slab": 0.04, "straining_the_adsorbate": 0.08, "joining_the_two_in_those_shapes": -2.14}, "rVV10's_term_within_the_whole_eV": -0.28, "bader_charges_e": {"net_on_the_adsorbate's_atoms": 0.2, "at_its_closest_bonds_before_and_after": {"adsorbate P (which had bonds to 3 H)": [1.52, 1.71], "surface Ru": [-0.01, -0.05]}}, "dipole_of_the_free_adsorbate_debye": 0.64, "work_function_clean_and_covered_eV": [5.29, 4.7], "d_band_centre_of_the_clean_site_from_the_fermi_level_eV": {"Ru": -1.64}, "vibrations": {"about": "Harmonic and unscaled. The slab is fixed but for atoms bonded to the adsorbate (unless 6.5 or more times as heavy as their partner), so some modes are partly the slab's. The zero-point change is with all of it fixed. The adsorbed list has only modes with over 12% of their kinetic energy on the adsorbate. Modes against the surface are rough, and those under 100 cm⁻¹ aren't listed.", "free_per_cm": [2404, 2403, 2392, 1132, 1132, 1000], "adsorbed_per_cm": [2416, 2415, 2410, 1099, 1099, 998, 560, 559, 336, 183, 157, 103, 103], "change_of_zero_point_energy_on_adsorption_eV": 0.11}, "structure": {"about": "In Å, from the slab's nearest atom, with z along the outward normal.", "cell_ang": [[10.788, 0.0, 0.0], [-5.394, 9.343, 0.0], [0.0, 0.0, 24.0]], "adsorbate": ["P 0.01 0.00 2.31", "H -1.06 -0.63 2.98", "H 1.09 -0.62 2.97", "H 0.00 1.24 2.98"], "nearest_atoms_of_the_slab": ["Ru 0.00 0.00 0.00", "O 2.72 -1.57 1.18", "O -2.71 -1.57 1.18", "O 0.01 3.13 1.18", "Ru 2.71 0.09 0.04", "Ru -1.27 -2.39 0.04", "Ru 1.28 -2.39 0.04", "Ru 1.44 2.30 0.04", "Ru -1.43 2.30 0.04", "Ru -2.71 0.08 0.04"]}}, "as_the_other_functionals_relaxed_it": {"rev-vdW-DF2": {"lattice_longer_by_percent": 0.5, "bond_from_its_P_to_Ru_ang": 2.32}, "vdW-DF2": {"lattice_longer_by_percent": 3.6, "bond_from_its_P_to_Ru_ang": 2.41}, "RPBE": {"lattice_longer_by_percent": 1.4, "bond_from_its_P_to_Ru_ang": 2.35}}, "orbital_levels_from_the_vacuum_eV": {"about": "An empty level within 1.2 eV of the vacuum is left out.", "r²SCAN+rVV10": {"free_adsorbate": {"highest_filled": -6.95}}}, "runs_below": "They are those on the slab with its adsorbate, and any that ran out of memory. The references' had like inputs, and are left out with their warnings. The first steps were stopped after six on purpose, which the DFT code can call a failure.", "run_times": ["relaxations with a learned potential, and not DFT (72 atoms): 15 s on one shared H100.", "search for poses with the learned potential PET-MAD-S 1.6.0 and D3 (72 atoms): 756 s on 16 vCPUs (AMD EPYC).", "r²SCAN+rVV10 first steps from several poses in the DFT code, 4 runs (72 atoms): 402 to 739 s each on 8 vCPUs (AMD EPYC).", "r²SCAN+rVV10 relaxation, 2 runs (72 atoms): 151 to 171 s each on 8 vCPUs (AMD EPYC, Intel Xeon).", "r²SCAN+rVV10 forces at displaced structures, for vibrations, in the DFT code (72 atoms): 1,900 s on 8 vCPUs (AMD EPYC).", "r²SCAN+rVV10 single point, 2 runs (72 atoms): 306 to 643 s each on 8 vCPUs (AMD EPYC).", "rev-vdW-DF2 relaxation, 2 runs (72 atoms): 108 to 310 s each on 8 vCPUs (AMD EPYC, Intel Xeon).", "rev-vdW-DF2 single point, 2 runs (72 atoms): 82 to 195 s each on 8 vCPUs (AMD EPYC, Intel Xeon).", "vdW-DF2 relaxation, 2 runs (72 atoms): 117 to 129 s each on 8 vCPUs (AMD EPYC).", "vdW-DF2 single point, 2 runs (72 atoms): 84 to 115 s each on 8 vCPUs (AMD EPYC, Intel Xeon).", "RPBE relaxation, 2 runs (72 atoms): 84 to 98 s each on 8 vCPUs (AMD EPYC, Intel Xeon).", "RPBE single point, 2 runs (72 atoms): 69 to 94 s each on 8 vCPUs (AMD EPYC, Intel Xeon)."]}